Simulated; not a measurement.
{"formula": "NbTeS4", "space_group": "P-1", "property": "spin–orbit splittings at the band edges", "method": {"name": "r²SCAN with spin–orbit coupling", "program": "dft", "known_error": "In our tests on 11 semiconductors with no atom heavier than tellurium, r²SCAN's split-off energies were typically 5% under the measured ones (in Carrier and Wei, arXiv:cond-mat/0403409), while its gaps are usually too narrow, and its spin splittings have had only one test against measurement (Sakano et al., arXiv:1205.3005)."}, "notes": ["The bands, and so the gap, were made self-consistent with spin–orbit coupling, with no atom moved.", "The crystal has an inversion, which with time reversal keeps every level twofold, so no band's spins are split.", "Coordinates of k are in the reciprocal axes of the conventional cell."], "caution": "The crystal's structure or ground state is in some doubt; see the notes after the results.", "structure": {"cell": {"a": 6.283, "b": 6.405, "c": 8.461, "alpha": 103.22, "beta": 116.81, "gamma": 95.66}, "sites": [["Nb", "2i", 0.2224, 0.4994, 0.5], ["Te", "2i", 0.305, 0.8203, 0.956], ["S", "2i", 0.1452, 0.4172, 0.7544], ["S", "2i", 0.1206, 0.8481, 0.6401], ["S", "2i", 0.3284, 0.4001, 0.2348], ["S", "2i", 0.4524, 0.7266, 0.3848]], "relaxed_in": "r²SCAN+rVV10", "starting_structure": "a calculated one from the Alexandria database"}, "values": {"r²SCAN_gap_without_the_coupling_eV": 0.51, "r²SCAN_gap_with_the_coupling_eV": 0.52, "valence_top_at": "near k = (0.44, −0.21, 0.1)", "conduction_bottom_at": "zone-boundary point k = (0, 0.5, 0)", "valence_spin_splitting_meV": 0, "valence_spin_splitting_coefficient_α_eV_Å": 0, "conduction_spin_splitting_meV": 0, "conduction_spin_splitting_coefficient_α_eV_Å": 0}, "ground_state": {"method": "r²SCAN+rVV10", "program": "dft", "energy_above_hull_meV_per_atom": 80, "magnetic_order": "none"}, "notes_on_the_results": {"notes": ["Without the coupling, neither edge is a threefold level that lies clear of the other bands, so no split-off energy is given.", "The remaining notes are on the crystal's structure and ground state.", "The crystal's relaxation moved far from the starting structure.", "In r²SCAN+rVV10, a gap as narrow as this crystal's is often half the real one, or less."]}, "run_times": {"this_property": ["r²SCAN single point (12 atoms, 36 k-points): 10 s on 4 vCPUs (AMD EPYC).", "r²SCAN single point (12 atoms, 144 k-points): 9 s on 16 vCPUs (AMD EPYC).", "r²SCAN single point with band energies, 3 runs (12 atoms, 96 k-points): from 8 s (bands at 59 k-points) to 15 s (bands at 294 k-points) on 16 vCPUs (AMD EPYC), summing to 31 s.", "r²SCAN+SOC single point with band energies (12 atoms, 72 k-points, with a search for the band edges over many further k-points): 17 s on 16 vCPUs (AMD EPYC).", "Together these used 16 vCPU-minutes."]}}